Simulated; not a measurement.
{"formula": "Rb2LaPmSe4", "space_group": "P2/m", "property": "relaxed structure and formation energy", "method": {"name": "r²SCAN+rVV10", "program": "our DFT code"}, "notes": ["A learned potential took the relaxation's first steps, and DFT finished it. No distortion of lower symmetry was looked for, except any that an order of spins or orbitals brings, so the crystal may be unstable against one.", "The hull is built from a list of measured and predicted phases of these elements, in the same method. Most of those were relaxed by a learned potential and then loosely by DFT, which in a few left the potential's cell as it was.", "The density takes Pm's mass number as 145.", "A label such as Rb1 counts that element's sites, in the structure's order.", "The formation energy is relative to bcc Rb, double hcp La, double hcp Pm and trigonal Se.", "Our list of phases has no other structure of this formula, so none was compared.", "Pm is calculated as trivalent, with its 4f electrons held in the core, so their moment and levels are left out. Its PAW file is pslibrary's, regenerated with an added f projector that was set by agreement with VASP.", "Holding 4f in the core leaves false steps in formation energy from one lanthanide to the next. The energy above the hull mostly cancels these steps. A frozen 4f shell overstates the lanthanides' contraction. In our r²SCAN tests against measured cells, insulators' volumes were typically 2% too large with Pr or Nd and 1 to 2% too small with Dy to Tm, against 0.5% too large with Y, La or Lu.", "Promethium has no stable isotope, so this crystal is radioactive.", "The gap in r²SCAN+rVV10 is usually too narrow, but the 4f levels that are left out, above all Pr's and Tb's, can really lie inside a wide gap, and make the real one narrower still."], "structure": {"cell": {"a": 7.574, "b": 4.372, "c": 8.291, "beta": 107.71}, "sites": [["Rb", "1a", 0, 0, 0], ["Rb", "1e", 0.5, 0.5, 0], ["La", "1f", 0, 0.5, 0.5], ["Pm", "1g", 0.5, 0, 0.5], ["Se", "2m", 0.2403, 0, 0.7045], ["Se", "2n", 0.2709, 0.5, 0.2973]], "relaxed_in": "r²SCAN+rVV10", "before_relaxation": {"source": "a calculated one from the Alexandria database", "space_group": "P2/m", "cell": {"a": 7.639, "b": 4.408, "c": 8.404, "beta": 107.6}, "sites": [["Rb", "1a", 0, 0, 0], ["Rb", "1e", 0.5, 0.5, 0], ["La", "1f", 0, 0.5, 0.5], ["Pm", "1g", 0.5, 0, 0.5], ["Se", "2m", 0.2387, 0, 0.7014], ["Se", "2n", 0.2715, 0.5, 0.3]]}}, "values": {"formation_energy_eV_per_atom": -2.057, "energy_above_hull_meV_per_atom": 2, "band_gap_eV": 2.35, "gap_is_direct": false, "least_direct_gap_eV": 2.37, "density_g_per_cm3": 4.89, "volume_Å3_per_atom": 32.69, "magnetic_order_without_4f_moments": "none", "dimensions_of_bonding": 3, "is_polar": false, "nearest_neighbours_Å": {"Pm–Se": 2.96, "La–Se": 3.01, "Rb–Se": 3.42}, "neighbours": {"Rb1": "6 Se (4 at 3.46 and 2 at 3.47 Å) [RbSe₆ octahedron, angles 78 to 102°]", "Rb2": "6 Se at 3.42 Å [RbSe₆ octahedron, angles 78 to 102°]", "La": "6 Se (4 at 3.01 and 2 at 3.02 Å) [LaSe₆ octahedron, angles 85 to 95°]", "Pm": "6 Se (2 at 2.96 and 4 at 2.97 Å) [PmSe₆ octahedron, angles 85 to 95°]", "Se1": "1 Pm at 2.96 Å, 2 La at 3.01 Å and 3 Rb (2 at 3.42 and 1 at 3.47 Å)", "Se2": "2 Pm at 2.97 Å, 1 La at 3.02 Å and 3 Rb (1 at 3.42 and 2 at 3.46 Å)"}, "lowest_mixture_of_other_formulas": [{"formula": "RbLaSe2", "space_group": "R-3m", "share_of_atoms": 0.5, "formation_energy_eV_per_atom": -2.088, "structure_is_from": "the Materials Project"}, {"formula": "RbPmSe2", "space_group": "R-3m", "share_of_atoms": 0.5, "formation_energy_eV_per_atom": -2.03, "structure_is_by_analogy": true}], "energy_above_that_mixture_meV_per_atom": 2}, "notes_on_the_results": {"notes": ["Through its 6 Se, La shares edges with 2 La and 4 Pm. Through its 6 Se, Pm shares edges with 4 La and 2 Pm. That count leaves out Rb.", "No moments survive from a start with parallel spins.", "The band gap is indirect, from Γ to the zone-boundary point k = (0.5, 0.5, −0.5). The least direct gap lies at Γ. Here k is in the reciprocal axes of the conventional cell."], "on_the_method": {"known_error": "On compounds with a large volume per atom in our tests, it missed measured formation enthalpies by 0.06 eV per atom and volumes by 1.7% on average. Its competing phases and elements may have used any of our builds. Put on one zero, their energies agreed within 0.13 meV per atom in nine of ten, but about one magnetic run in fifty ended in another state."}}, "run_times": {"relaxation_and_ground_state": ["The learned potential PET-OMat, first guess at the structure, which DFT may not use (8 atoms): 6 s on 4 vCPUs (AMD EPYC).", "Our DFT code, r²SCAN+rVV10 single point, 2 runs (8 atoms): 18 s (36 k-points, spin-polarised) and 28 s (144 k-points) on 4 vCPUs (Intel Xeon).", "Our DFT code, r²SCAN+rVV10 relaxation (8 atoms, 36 k-points, 5 steps): 23 s on 4 vCPUs (Intel Xeon).", "Our DFT code, r²SCAN+rVV10 single point with band energies (8 atoms, 36 k-points, bands at 96 k-points): 9 s on 16 vCPUs (Intel Xeon).", "Our DFT code, r²SCAN+rVV10 single point with band energies (8 atoms, 36 k-points, bands at 21 k-points): 17 s on 4 vCPUs (Intel Xeon).", "Together these used 8.5 vCPU-minutes."]}}